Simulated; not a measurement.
{"material": "amorphous Ge₄₅Sb₂₅Te₃₀", "nominal_atomic_percent": {"Ge": 45.0, "Sb": 25.0, "Te": 30.0}, "how_its_cells_were_made": "A learned potential (a NEP) cooled 6 melts of about 100 atoms (starting temperature 1200 K) at 0.7 K/ps, under 0.3 GPa, and another, PET-MAD, annealed them. VASP, in r²SCAN+rVV10 without spin, then relaxed each glass's atoms and volume at 0 K. The melts were cooled under a load, which was chosen to bring six trial glasses near their measured densities. So fast a quench leaves more disorder than a real glass has, and the composition may really crystallise or unmix.", "cells": 6, "density": {"method": "The volume that VASP's r²SCAN+rVV10 gave after the learned potential's quench.", "known_error": "It was about 4% under the measured density in 32 chalcogenide glasses and films.", "g_per_cm3": 5.6}, "thermal_conductivity": {"method": "Calculated by the harmonic theory of Allen and Feldman, in r²SCAN+rVV10 without spin, by our plane-wave PAW DFT code. That relaxed each cell's atoms again at its volume, to 0.003 eV/Å, and found its force constants by perturbation theory, at 300 eV and Γ. They were interpolated to 4×4×4 wavevectors. The long-ranged forces of the Born charges are left out in every cell, where the filled and empty levels at that k-point, which may be a defect's, lie within 0.5 eV, and the levels there are smeared by 0.05 eV. A mode's diffusivity sums its couplings to the others by the heat flux, and we gave that sum's delta function a Gaussian's standard deviation of 0.34 to 0.38 meV, which is four spacings of the lower half of the modes. The modes have Bose–Einstein statistics, and the structure is frozen at every temperature. Anharmonicity, the long free paths of sound waves, any electrons' heat and a film's interfaces are left out.", "known_error": "It usually reads low, and it failed its check on changes. For about 35 chalcogenide glasses and films at room temperature, it gave a median of about 0.75 of the measured value, and 0.6 to 1.15 for eight in ten. Most bulk selenides read about 0.7, as did Ge₂Sb₂Te₅, the best-measured film, while one laboratory's films and two Te-rich glasses mostly read high. It followed the changes among bulk Ge–Ga–Se glasses, but among like tellurides it did worse than assuming none. Other temperatures are unchecked, and many such glasses soften or crystallise below 600 K.", "numerical_tests": "In tests on about ten chalcogenide cells, another k-point moved the value at 300 K by up to 4%, and the recommended 500 eV by about 1% at most. Leaving out the Born charges' forces lowered it by 2 to 6%. VASP's force constants, with our own sum, gave 7% more in one cell. Twice the atoms moved GeSe₂'s by −1 ± 3%.", "at_300_k_w_per_m_k": 0.165, "its_standard_error_over_the_cells": 0.007, "by_cell_at_300_k_w_per_m_k": {"1": 0.172, "2": 0.165, "3": 0.187, "4": 0.149, "5": 0.142, "6": 0.176}, "thermal_diffusivity_at_300_k_mm2_per_s": 0.125, "by_temperature_w_per_m_k": {"100 K": 0.152, "150 K": 0.16, "200 K": 0.163, "250 K": 0.164, "300 K": 0.165, "400 K": 0.166, "500 K": 0.166, "600 K": 0.167}}, "minimum_thermal_conductivity": {"method": "Cahill and Pohl's formula, for comparison, with the speeds of sound from Voigt's averages of VASP's r²SCAN+rVV10 elastic constants. For those a learned potential proposed how the ions follow a strain.", "known_error": "It reads high. For about 35 chalcogenides, the value at 300 K was a median 1.3 times the measured one, and 1.1 to 2.1 for eight in ten. Such cells' Young's moduli average about 14% under the measured ones, so the speeds are probably a little low.", "longitudinal_and_transverse_speeds_km_per_s": [2.78, 1.57], "at_300_k_w_per_m_k": 0.33, "at_high_temperature_w_per_m_k": 0.34}, "thermodynamics": {"method": "Our harmonic sums over the same r²SCAN+rVV10 modes of our DFT code, at constant volume.", "known_error": "They weren't checked against measurements. They leave out anharmonicity, expansion, the glass transition and the configurational entropy.", "heat_capacity_j_per_g_k": {"100 K": 0.185, "150 K": 0.213, "200 K": 0.226, "250 K": 0.233, "300 K": 0.237, "400 K": 0.241, "500 K": 0.243, "600 K": 0.244}, "vibrational_entropy_at_300_k_j_per_k_and_mole_of_atoms": 43.5, "zero_point_energy_mev_per_atom": 23.0}, "vibrations": {"method": "Our sums over the same harmonic r²SCAN+rVV10 modes and Allen–Feldman diffusivities of our DFT code, with the cells pooled. A participation ratio is 1 where all atoms share a mode's energy equally.", "known_error": "They weren't checked against measurements. In four cells of various glasses, VASP's wavenumbers agreed within about 5 cm⁻¹ (root mean square). So small a cell describes the lowest band poorly, and overstates a localised mode's participation ratio.", "columns": ["per cent of the modes", "their mean diffusivity in mm²/s", "per cent of the conductivity at 300 K", "their mean participation ratio at Γ"], "by_wavenumber_per_cm": {"0 to 20": [1.5, 0.68, 8.5, 0.21], "20 to 40": [8.5, 0.307, 21.7, 0.4], "40 to 60": [13.6, 0.225, 25.5, 0.46], "60 to 80": [15.2, 0.171, 21.5, 0.49], "80 to 100": [9.2, 0.107, 8.1, 0.38], "100 to 120": [4.6, 0.088, 3.3, 0.27], "120 to 140": [5.7, 0.069, 3.2, 0.24], "140 to 160": [8.6, 0.048, 3.3, 0.22], "160 to 180": [7.9, 0.035, 2.2, 0.19], "180 to 200": [5.8, 0.022, 1.0, 0.14], "200 to 220": [6.9, 0.019, 1.0, 0.12], "220 to 240": [4.9, 0.013, 0.5, 0.1], "240 to 260": [4.2, 0.009, 0.3, 0.08], "260 to 280": [2.7, 0.005, 0.1, 0.05], "280 to 300": [0.7, 0.001, 0.0, 0.04], "300 to 320": [0.2, 0.0, 0.0, 0.03]}}, "run_times": ["r²SCAN+rVV10 relaxation, perturbation theory and Allen–Feldman sums in our DFT code, 6 runs (97 to 103 atoms): 796 to 2,545 s each on 16 vCPUs (AMD EPYC)."]}